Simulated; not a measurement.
{"formula": "CeCoSi", "space_group": "P4/nmm", "property": "relaxed structure and formation energy", "method": {"name": "r²SCAN", "program": "dft", "known_error": "On magnetic metals in our tests, it missed measured formation enthalpies by 0.08 eV per atom and volumes by 2% on average."}, "notes": ["A learned potential took the relaxation's first steps, and DFT finished it. No distortion of lower symmetry was looked for, except any that an order of spins or orbitals brings, so the crystal may be unstable against one.", "The hull is built from a list of measured and predicted phases of these elements, in the same method. Most of those were relaxed by a learned potential and then loosely by DFT, which in a few left the potential's cell as it was.", "In our tests the cohesive energies of 22 transition metals missed by 0.4 eV per atom on average, and a compound carries its elements' errors in proportion.", "The states at the Fermi level are averaged over about 0.1 eV.", "The formation energy is relative to fcc Ce, ferromagnetic fcc Co (lower in r²SCAN than its usual form) and diamond Si.", "r²SCAN leaves the 4f electron of trivalent Ce at the Fermi level, which can make an insulator a metal. A partly filled 4f shell has several states in r²SCAN, and a calculation can end in one that is up to 0.1 eV per atom above the lowest. r²SCAN puts the magnetic metals Cr, Fe and Co too low in energy beside many of their compounds, so one that has been made can seem unstable, most of all where that element is among its competing phases. In our tests, the formation energies of CoSb, Co₂P, Zr₂Co, HfCo₂, FeGe, FeSi and Cr₃Si lay about 0.1 to 0.2 eV per atom above measured ones, but those of Pt's alloys with Cr or Fe (CrPt₃, FePt, FePt₃ and Fe₃Pt) lay about as far below.", "r²SCAN can give a metal moments that are too large, or that the real one lacks, and can choose the wrong order.", "The moment on Ce is the spin alone, without the orbital moment, which opposes the spin and is usually larger."], "structure": {"origin_choice": 2, "cell": {"a": 4.039, "c": 6.827}, "sites": [["Ce", "2c", 0.25, 0.25, 0.3171], ["Co", "2a", 0.75, 0.25, 0], ["Si", "2c", 0.25, 0.25, 0.831]], "relaxed_in": "r²SCAN", "before_relaxation": {"source": "a calculated one from the Materials Project", "space_group": "P4/nmm", "origin_choice": 2, "cell": {"a": 4.024, "c": 6.843}, "sites": [["Ce", "2c", 0.25, 0.25, 0.3168], ["Co", "2a", 0.75, 0.25, 0], ["Si", "2c", 0.25, 0.25, 0.8306]]}}, "values": {"formation_energy_eV_per_atom": -0.645, "energy_above_hull_meV_per_atom": 0, "cohesive_energy_eV_per_atom": 5.1, "band_gap_eV": 0.0, "states_at_fermi_level_per_eV_per_atom": 0.89, "unenhanced_sommerfeld_coefficient_mJ_per_K2_per_mol_of_atoms": 2.09, "density_g_per_cm3": 6.77, "volume_Å3_per_atom": 18.56, "magnetic_order": "ferrimagnetic", "kind_of_order_is_decided_in_this_method": true, "net_moment_μB_per_formula_unit": 0.37, "dimensions_of_bonding": 3, "is_polar": false, "nearest_neighbours_Å": {"Co–Si": 2.33, "Ce–Co": 2.96}, "neighbours": {"Ce": "4 Co at 2.96 Å, 6 Si (4 at 3.03, 1 at 3.32 and 1 at 3.51 Å) and 4 Ce at 3.79 Å", "Co": "4 Si at 2.33 Å, 4 Co at 2.86 Å and 4 Ce at 2.96 Å", "Si": "4 Co at 2.33 Å and 6 Ce (4 at 3.03, 1 at 3.32 and 1 at 3.51 Å)"}, "shortest_distances_of_other_pairs_Å": {"Si–Si": 3.67}, "lowest_mixture_of_other_formulas": [{"formula": "CeCo2Si2", "space_group": "I4/mmm", "share_of_atoms": 0.556, "formation_energy_eV_per_atom": -0.697, "structure_is_from": "the Materials Project"}, {"formula": "Ce2CoSi", "space_group": "P2_1/m", "share_of_atoms": 0.444, "formation_energy_eV_per_atom": -0.527, "structure_is_by_analogy": true}], "energy_above_that_mixture_meV_per_atom": -24}, "measured": ["The measured magnetic order of its Ce atoms is antiferromagnetic, with ferromagnetic layers stacked antiparallel along c, at 1.7 K, by neutron diffraction, on a powder (Nikitin et al., arXiv:2004.00442, 2020).", "The measured ordered moment of its Ce atoms is 0.37 μB, at 1.7 K, by neutron diffraction, on a powder (Nikitin et al., arXiv:2004.00442, 2020). In Ce the orbital moment opposes the spin and is often the larger, so the measured moment can't be compared with a calculated spin, and any nearness of the two is chance.", "The measured Néel temperature of its Ce atoms is about 9.5 K, from the electrical resistivity, on a polycrystal (Lengyel et al., arXiv:1311.0130, 2013).", "The measured Sommerfeld coefficient is 23.9 mJ/K² per mole of formula units, in the antiferromagnetic phase, below 6 K, from the heat capacity, on a polycrystal (Nikitin et al., arXiv:2004.00442, 2020).", "A real order can be non-collinear, or repeat over a longer distance than any of the few arrangements that are calculated.", "An ordered moment that is measured by neutrons includes the orbital part, and in an antiferromagnet is lowered by zero-point fluctuations of the spins, while a calculated one is the spin within a sphere.", "Measured: Sommerfeld coefficient 7.97 mJ/(K² mol of atoms) (in the antiferromagnetic phase, below 6 K, from the heat capacity, on a polycrystal)."], "notes_on_the_results": {"notes": ["Learned potentials relaxed some other structures of this formula and put them higher, and DFT didn't calculate them, so one may still be lower. The nearest are in space groups Pnma, P2_13 and I4_1md, and are estimated to lie about 25, 45 and 90 meV per atom higher.", "The relaxed crystal is itself among the listed phases, one from the Materials Project, and the Materials Project or the COD lists a sample in its space group."]}, "run_times": {"relaxation_and_ground_state": ["r²SCAN single point, 13 runs: from 12 s (6 atoms, 294 k-points, light settings) to 2.8 min (6 atoms, 294 k-points, spin-polarised, light settings) on 4 vCPUs, summing to 11 min.", "r²SCAN single point, 5 runs (12 atoms, 144 k-points, spin-polarised, light settings): 17 to 29 s each on 16 vCPUs (AMD EPYC), summing to 1.8 min.", "r²SCAN relaxation, 5 runs (spin-polarised): from 40 s (6 atoms, 384 k-points, 6 steps) to 3.9 min (12 atoms, 200 k-points, 7 steps) on 16 vCPUs (AMD EPYC), summing to 9.5 min.", "r²SCAN single point with band energies (6 atoms, 720 k-points, bands at 193 k-points, spin-polarised): 23 s on 16 vCPUs (AMD EPYC).", "Together these used 3.9 vCPU-hours."]}}